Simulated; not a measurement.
{"formula": "CuAlS2", "space_group": "I-42d", "property": "point defect", "of": {"defect": "Cu on Al's site"}, "method": {"name": "DD-RSH-CAM supercell at one k-point, with the atoms held where r²SCAN left them after a search in PBEsol, and corrected for its size", "program": "VASP 6.6.1, with our DFT code for the band gap and the permittivities, and pydefect 0.10.1 for the correction", "known_error": "This sort of defect wasn't checked systematically, but donors' levels deeper than 0.1 eV were 0.4 eV from measured ones on average, and anion vacancies' 0.2 eV."}, "notes": ["Charges from +2 to −4 were calculated, in a supercell of 48 atoms whose images lie 9.9 Å apart. There, at one mean-value k-point, away from Γ, VASP relaxed 22 defect structures with PBEsol, and then, with r²SCAN, the best at each charge that the defect held. A relaxation stops, often at its first step in the second functional, once it is predicted to gain under 4 meV more in the first or 8 meV in the second, and that gain is counted. One that runs out of steps may have up to 50 meV left. The size correction (after Kumagai and Oba) uses a static permittivity of 7.8 to 8.1 by axis.", "Where Cu has a partly filled d or f shell, its levels are less sure, since its structures and spins are r²SCAN's, and a hybrid too can misplace such a shell.", "Each charge's spin was chosen in PBEsol, at a k-point that splits degenerate levels, so a higher one may be the true one. Only the nearest neighbours are listed, so longer bonds may be left out.", "The remaining notes are on the crystal's structure and ground state.", "r²SCAN puts Cu's and Ag's filled d levels too high, so such a compound's gap is typically 0.6 to 1.1 eV too narrow, and can close."], "caution": "Some of these results are doubtful; see the notes after them.", "values": {"host_band_gap_eV": 3.94, "stable_charges": [0, -1, -2], "further_charges_may_be_stable": true, "transition_levels": [{"charges": "0/-1", "above_valence_band_eV": 1.19, "below_conduction_band_eV": 2.75}, {"charges": "-1/-2", "above_valence_band_eV": 2.65, "below_conduction_band_eV": 1.29}]}, "structure": {"cell": {"a": 5.294, "c": 10.478}, "sites": [["Cu", "4a", 0, 0, 0], ["Al", "4b", 0, 0, 0.5], ["S", "8d", 0.2568, 0.25, 0.125]], "relaxed_in": "r²SCAN", "starting_structure": "a measured one from the Crystallography Open Database"}, "ground_state": {"method": "r²SCAN", "program": "our DFT code", "energy_above_hull_meV_per_atom": 0, "magnetic_order": "none"}, "notes_on_the_results": {"notes": ["VASP then ran DD-RSH-CAM on seven of the defect's structures and on the perfect cell, with the atoms held. Those are the states that were stable in r²SCAN or might become so, and the hybrid hasn't tested any other charge. The valence-band top is the perfect cell's highest level, moved by r²SCAN's step from its k-point to the true top, and the gap of 3.9 eV is DD-RSH-CAM's by our DFT code. DD-RSH-CAM's share of exact exchange falls from 100% at short range to 17% at long range, which is the inverse of the crystal's electronic permittivity, and is half way between at 0.4 Å. In our tests DD-RSH-CAM gives Cu₂O its measured gap, but makes those of CuCl, CuBr and CuI 0.5 to 0.8 eV too wide.", "A charge of +1 isn't counted, since its last carriers may belong to the host, and stay near the defect only in so small a cell. But it may be a real state of the defect.", "As the Fermi level rises through the gap, the defect's charge seems to go from +1 to 0, then −1, then −2. (+1/0) isn't settled, and came out 0.47 eV above the valence-band top and 3.47 eV below the conduction-band bottom. (0/−1) lies 1.19 eV above the valence-band top and 2.75 eV below the conduction-band bottom. (−1/−2) lies 2.65 eV above the valence-band top and 1.29 eV below the conduction-band bottom.", "Counting from the valence-band top, the study from r²SCAN's energies, in HSE06's gap of 3.2 eV, has (0/−1) at 1.17 eV; (−1/−2) at 1.86 eV. That puts (0/−1) 1.98 eV and (−1/−2) 1.30 eV below HSE06's conduction-band bottom.", "At a charge of −2, it has 4 S at 2.29 Å, where Al had 4 S at 2.26 Å. At a charge of −1, with one unpaired electron and 89% of the atoms' spin on one Cu, it has 4 S at 2.27 to 2.31 Å, where Al had 4 S at 2.26 Å. At a charge of 0, with two unpaired electrons and 89% of the atoms' spin on two Cu, it has 4 S at 2.28 Å, where Al had 4 S at 2.26 Å. At a charge of +1, with one unpaired electron and 90% of the atoms' spin on three Cu, it has 4 S at 2.28 Å, where Al had 4 S at 2.26 Å.", "At a charge of +1, DD-RSH-CAM leaves a force of 1.2 eV/Å, net of any in the perfect cell, on an atom, so that state might gain up to some tenths of an eV by relaxing."]}, "run_times": {"this_property": ["Our DFT code, r²SCAN DFPT permittivity and Born charges with their ground state (8 atoms, 5×5×5 k-mesh, 6×6×6 k-mesh for the field's response in a reduced basis): 89 s on 16 vCPUs (AMD EPYC).", "Our DFT code, RPA@r²SCAN dielectric matrix at one q-point with its ground state (8 atoms, 9 k-points, 1,318 empty bands, 150 eV screening cutoff): 67 s on 16 vCPUs (Intel Xeon).", "Our DFT code, DD-RSH-CAM single point (8 atoms, 75 k-points): 21 s on 16 vCPUs (AMD EPYC).", "Our DFT code, DD-RSH-CAM's screened stand-in single point with band energies (8 atoms, 75 k-points, bands at 2 k-points): 32 s on 16 vCPUs (Intel Xeon).", "Our DFT code, r²SCAN single point (8 atoms, 75 k-points): 2 s on 4 vCPUs (AMD EPYC).", "Our DFT code, HSE06 single point with band energies (8 atoms, 75 k-points, bands at 2 k-points): 17 s on 16 vCPUs (AMD EPYC).", "Our DFT code, r²SCAN single point with band energies (8 atoms, 147 k-points, bands at 4 k-points): 3 s on 4 vCPUs (AMD EPYC).", "Our DFT code, r²SCAN DFPT Γ-point phonons, permittivity and Born charges with their ground state (8 atoms, 5×5×5 k-mesh, 6×6×6 k-mesh for the field's response in a reduced basis): 66 s on 16 vCPUs (AMD EPYC).", "pydefect, finite-size charge corrections, 36 runs: 2 to 3 s each on 4 vCPUs, summing to 75 s.", "Its runs, timed or not, include those on the perfect crystal, and the semilocal search for the defect's structures."]}}